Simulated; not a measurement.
{"formula": "BaSr2O3", "space_group": "Immm", "property": "self-trapping of a carrier as a small polaron", "of": {"carrier": "electron"}, "method": {"name": "r²SCAN supercell at one k-point, searched from several distortions in PBEsol, with the carrier's self-interaction avoided by taking its energy from an orbital of the distorted, neutral cell and its forces from a run with a twentieth of it", "program": "VASP 6.6.1, with our DFT code for the permittivities", "known_error": "In 34 cases in oxides and halides, of which only three were free holes, it agreed with measurement on whether a carrier traps itself."}, "notes": ["A starting distortion around a single atom was calculated for Ba and Sr, and for no other element.", "The remaining notes are on the crystal's structure and ground state.", "The gap in r²SCAN is typically 20 to 30% too narrow, by our tests."], "caution": "Some of these results are doubtful; see the notes after them.", "structure": {"cell": {"a": 3.726, "b": 5.301, "c": 11.267}, "sites": [["Ba", "2a", 0, 0, 0], ["Sr", "4i", 0, 0, 0.3316], ["O", "2d", 0.5, 0, 0.5], ["O", "4j", 0.5, 0, 0.1783]], "relaxed_in": "r²SCAN", "starting_structure": "a calculated one from the Alexandria database"}, "values": {"trapping_energy_eV": 0.0}, "ground_state": {"method": "r²SCAN", "program": "our DFT code", "energy_above_hull_meV_per_atom": 25, "magnetic_order": "none"}, "notes_on_the_results": {"notes": ["The supercell has 54 atoms, and its images lie 11.2 Å apart. In that cell, at one mean-value k-point, away from Γ, VASP relaxed three starting distortions with PBEsol, in which none bound the electron, and then the likeliest of them with r²SCAN. In r²SCAN, at that k-point, the undistorted cell's lowest empty orbital is 58% on Ba, 36% on Sr and 5% on O, counting only what lies within spheres about the atoms, which would miss much of it if it is s-like.", "No self-trapped electron was found. From the likeliest starting structure it spread too far to count as localised in both functionals, even when the forces that it exerts on the atoms were artificially increased. So the trapping energy is given as 0. A large polaron, wider than the cell, isn't ruled out.", "Another form of this crystal is 4 meV per atom lower, so this one may be unstable to a distortion that this supercell can't hold."]}, "run_times": {"this_property": ["Our DFT code, r²SCAN single point (6 atoms, 72 k-points): 7 s on 4 vCPUs (AMD EPYC).", "Our DFT code, r²SCAN DFPT Γ-point phonons, permittivity and Born charges with their ground state (6 atoms, 135 k-points, further k-points of its own for the field's response): 19 s on 16 vCPUs (AMD EPYC).", "pydefect, finite-size charge corrections: 3 s on 4 vCPUs (AMD EPYC)."]}}